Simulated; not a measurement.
{"formula": "YIrSn", "space_group": "P-62m", "property": "electric field gradients and quadrupole couplings", "method": {"name": "r²SCAN", "program": "dft", "known_error": "These runs use's own PAW data, which differ from the ground state's."}, "notes": ["The gradients are for atoms at rest. Vzz is the tensor's principal value of largest size. A coupling is the size of eQVzz/h, for the isotope's tabulated quadrupole moment Q (Stone, IAEA, INDC(NDS)-0833, 2021). A site's number counts its element's sites in the structure's order.", "Spin–orbit coupling is left out, which can move the gradients at and beside Ir and Sn. In our tests it moved some heavy elements' by next to nothing, and Bi's in Bi₂Se₃ by over half."], "caution": "Some of these results are doubtful; see the notes after them.", "structure": {"cell": {"a": 7.484, "c": 3.91}, "sites": [["Y", "3f", 0.4058, 0, 0], ["Ir", "1a", 0, 0, 0], ["Ir", "2d", "1/3", "2/3", 0.5], ["Sn", "3g", 0.74, 0, 0.5]], "relaxed_in": "r²SCAN", "starting_structure": "a calculated one from the Open Quantum Materials Database"}, "values": {"sites": {"Y": {"Vzz_1e21_V_per_m2": -2.7, "asymmetry": 0.98}, "Ir1": {"Vzz_1e21_V_per_m2": 16.4, "asymmetry": 0.0, "Vzz_axis": "along c", "isotope": "191Ir", "quadrupole_coupling_size_MHz": 324, "highest_NQR_line_MHz": 162}, "Ir2": {"Vzz_1e21_V_per_m2": 42.3, "asymmetry": 0.0, "Vzz_axis": "along c", "isotope": "191Ir", "quadrupole_coupling_size_MHz": 835, "highest_NQR_line_MHz": 418}, "Sn": {"Vzz_1e21_V_per_m2": -3.54, "asymmetry": 0.73}}}, "ground_state": {"method": "r²SCAN", "program": "dft", "energy_above_hull_meV_per_atom": 0, "magnetic_order": "none"}, "notes_on_the_results": {"notes": ["At Ir1, a coarser mesh of k-points changes the gradient by 5%.", "By Löwdin's projections in the DFT code, Ir1's d orbitals hold 8.18 electrons, and dxy + dx²−y² − (dxz + dyz)/2 − dz² is +0.09, with z along the axis of Vzz; Ir2's d orbitals hold 8.22 electrons, and dxy + dx²−y² − (dxz + dyz)/2 − dz² is −0.05, with z along the axis of Vzz. These counts move charge from anions to cations, so they compare only between sites with like neighbours, and to about 0.03 electron. A positive imbalance makes Vzz more positive, but uneven p orbitals, which aren't counted, often outweigh it.", "The gradient at Ir1 and Ir2 is less sure than the known error says.", "At Y and Sn, a coarser mesh of k-points may change the gradient by up to a quarter, or by 0.04 × 10²¹ V/m² where it is small.", "Where the asymmetry is near 1, Vzz's sign and axis say little."]}, "run_times": {"this_property": ["r²SCAN single point with electric field gradients (9 atoms, 2,541 k-points): 1.9 min on 4 vCPUs (Intel Xeon).", "r²SCAN single point with electric field gradients on a coarser k-mesh as a check (9 atoms, 1,296 k-points): 1.9 min on 4 vCPUs (Intel Xeon).", "r²SCAN single point (9 atoms, 637 k-points): 29 s on 4 vCPUs (AMD EPYC).", "Together these used 18 vCPU-minutes."]}}